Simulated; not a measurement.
{"formula": "KIO3", "space_group": "R3", "property": "electronic permittivity and Born charges", "method": {"name": "HSE06 perturbation theory, with the ions held, on the structure from r²SCAN", "program": "dft", "known_error": "In our tests of HSE06 on 19 crystals without moments, the electronic permittivity was typically 2% from the measured one, and at worst 35% too low."}, "notes": ["The indices and the reflectance, at normal incidence, hold well below the gap and above the vibrations, and the polarisability is by Clausius and Mossotti's relation. A single permittivity is a mean over directions, and the single index and the reflectance follow from the mean electronic permittivity. The principal indices are listed lowest first, and the birefringence is their spread.", "Tensors have x along a and y in the plane of a and b, and a Born tensor is that of the atom at its site's listed position, with a row for each direction of the field. An element's sites are numbered in the structure's order.", "The structure's stability wasn't tested in HSE06.", "The values leave out spin–orbit coupling.", "The remaining notes are on the crystal's structure and ground state.", "The gap in r²SCAN is typically 20 to 30% too narrow, by our tests.", "With spin–orbit coupling a gap in r²SCAN is usually too narrow, so it needn't be nearer the real one than the gap without."], "structure": {"cell": {"a": 12.571, "c": 7.798}, "sites": [["K", "3a", 0, 0, 0], ["K", "9b", 0.0098, 0.5204, 0.0014], ["I", "3a", 0, 0, 0.5081], ["I", "9b", 0.157, 0.334, 0.8366], ["O", "9b", 0.0364, 0.8944, 0.6172], ["O", "9b", 0.0484, 0.7749, 0.9861], ["O", "9b", 0.0839, 0.4157, 0.5743], ["O", "9b", 0.1844, 0.0585, 0.2701]], "relaxed_in": "r²SCAN", "starting_structure": "a calculated one from the Materials Project"}, "values": {"electronic_permittivity": 3.11, "refractive_index": 1.76, "principal_refractive_indices": [1.684, 1.802, 1.802], "birefringence": 0.118, "reflectance_below_the_gap": 0.076, "electronic_polarisability_Å3_per_formula_unit": 8.77, "electronic_permittivity_tensor": [[3.25, 0, 0], [0, 3.25, 0], [0, 0, 2.84]], "born_charges_e": [{"site": "K1", "mean": 1.24, "tensor": [[1.25, -0.03, 0], [0.03, 1.25, 0], [0, 0, 1.21]]}, {"site": "K2", "mean": 1.24, "tensor": [[1.28, 0, 0.02], [-0.02, 1.23, -0.03], [0.03, -0.08, 1.2]]}, {"site": "I1", "mean": 3.5, "tensor": [[3.83, -0.28, 0], [0.28, 3.83, 0], [0, 0, 2.85]]}, {"site": "I2", "mean": 3.55, "tensor": [[3.82, 0.01, 0.72], [-0.18, 3.92, -0.08], [0.09, -0.06, 2.91]]}, {"site": "O1", "mean": -1.58, "tensor": [[-1.85, 0.79, -0.87], [0.67, -1.57, 0.62], [-0.37, 0.19, -1.32]]}, {"site": "O2", "mean": -1.57, "tensor": [[-1.92, -0.59, 1.07], [-0.62, -1.33, 0.7], [0.43, 0.23, -1.48]]}, {"site": "O3", "mean": -1.62, "tensor": [[-2.22, 0.71, -0.82], [0.66, -1.29, 0.39], [-0.32, 0.22, -1.36]]}, {"site": "O4", "mean": -1.59, "tensor": [[-1.99, -0.82, 0.9], [-0.62, -1.47, 0.47], [0.32, 0.21, -1.3]]}]}, "measured": ["Measured on KIO3 (monoclinic): refractive index 1.7 (single crystal, at 589 nm, least principal value).", "Measured on KIO3 (P1): refractive index 1.8343 (at 589 nm, greatest principal value).", "Measured on KIO3 (P1): refractive index 1.6959 (at 589 nm, least principal value)."], "ground_state": {"method": "r²SCAN", "program": "dft", "energy_above_hull_meV_per_atom": 0, "magnetic_order": "none"}, "run_times": {"this_property": ["HSE06 single point (20 atoms, 2×2×2 k-mesh): 15 s on 16 vCPUs (Intel Xeon).", "HSE06 DFPT permittivity and Born charges with their ground state (20 atoms, 2×2×2 k-mesh, further k-points of its own for the field's response): 43 s on 16 vCPUs (AMD EPYC).", "Together these used 15 vCPU-minutes."]}}